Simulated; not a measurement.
{"fragment": "NO", "formula": "NO", "covered_by": "hfac*, 3 in the cell, or 1.9 a nm²", "abbreviations": {"hfac": "hexafluoroacetylacetonate, C5HO2F6"}, "face": "Ir(111)", "about": "Part of a network of reactions for the thermal atomic layer deposition of Ir on itself. The slab was cut from the crystal at rev-vdW-DF2's lattice (a = 3.859 Å), and is 11.1 Å thick, with its lowest 67% of atoms held. In rev-vdW-DF2's tests of this slab with Cl, CO and an adatom, a finer k-mesh than the energies' moved an energy of adsorption by up to 0.02 eV (1.0%), a wider cell (where the site was the same) by 0.05 eV (2.3%), and more held layers by 0.06 eV (2.9%), where the percentages are of those energies' mean size.", "method": "Plane-wave PAW DFT in our DFT code. rev-vdW-DF2 made the structures and vibrations, from starts that learned potentials proposed, and r²SCAN+rVV10, optB88-vdW and RPBE are single points on those structures. optB88-vdW is close kin to rev-vdW-DF2, so their agreement shows little. RPBE has no dispersion, so it binds large fragments too weakly, to the slab and to each other. A star marks what is adsorbed. Energies are electronic, with no zero-point energy unless they say so. PET-MAD ran with D3 dispersion. The slab is Ir150, with its lowest 100 atoms held, in a cell of 1.61 nm² by 30 Å, with a dipole correction. Its k-mesh is 2×2 shifted for structures and 3×3 shifted for energies, which are extrapolated from a Gaussian smearing of 0.2 eV. Each energy had a search for lower electronic states. rev-vdW-DF2's also tested for a magnet, and the other methods have spin only where it found one. In a bond or a structure the slab's atoms are marked (s) and the layer's (l), and z is from the slab's highest atom under the layer alone. Atoms count as bonded within 1.22 times the sum of their covalent radii plus 0.1 Å, and hollows of different stacking aren't told apart. Wavenumbers are with the slab held still, so by the reduced mass the stretch of a bond to one of its atoms is too low, by up to about half where that atom is much the lighter. The layer is held still too, so the stretch of a heavy atom's bond to one of its light atoms can be several times too low. The layer's copies are spectators, and whatever the equation names is added to them. Every structure has that same count, which stay whole on the slab but are arranged anew, and its energy is taken against the layer alone, as its own search arranged it, which needn't be the lowest way. What is added can squeeze the spectators into the rest of a small cell, which can cost more than on a wide face at this coverage. Only a metal atom that is added, bare or in a complex, may bond to spectators, and not if one of its ligands is their like. Any other bond to one counts as another species, and so as another step. Whether such a layer would form, or last at a process's temperature, isn't tested here.", "the_layer_alone_in_rev-vdW-DF2": {"copies_by_their_bonds": {"C to 1 Ir (×2); O to 1 Ir (×2)": 3}}, "known_errors": ["Against 9 binding energies of H, O and small molecules on Ru, Rh and Ir, derived from measurements, the mean absolute error was 0.33 eV (29% of the mean size) in rev-vdW-DF2, 0.49 (43%) in r²SCAN+rVV10, 0.33 (29%) in optB88-vdW and 0.29 (25%) in RPBE. In rev-vdW-DF2, all of them were too strong. RPBE's error is mostly that of NH₃ and two alkanes, which it binds too weakly or not at all. In rev-vdW-DF2, 7 differences between them of over 0.2 eV (0.61 on average) were 25% off, and 100% had the right sign. So rev-vdW-DF2 missed our pass mark (0.2 eV and 25%, with differences under 50% off and 85% right in sign). Trends between faces are barely tested. No measured case had a halogen, a precursor or a large ligand, or was on Mo or a compound.", "That check is of clean faces. Among spectators only two values were checked, water's binding among O on Ru and CO's barrier to burning among O on Rh (with 0.44 of a layer, against the measured 0.5), and the mean absolute error was 0.18 eV (20% of the mean size) in rev-vdW-DF2, 0.33 (37%) in r²SCAN+rVV10, 0.18 (21%) in optB88-vdW and 0.27 (30%) in RPBE. These are too few for a pass.", "A lower arrangement may exist. A fragment that is no step's reactant has seldom had such a start.", "Of 161 random states and tops on covered faces, a search twice as long from another seed found one lower by over 0.1 eV for 29 (18%), by 1.12 eV at most, and only a higher one for 25. It found one for 1 of the 2 that had none.", "In 14 random cases with no spin in the narrower cells, VASP's r²SCAN+rVV10 gave the saddles' heights over their two ends within 0.008 eV of this program's on average (1.0% of their mean size), and 0.04 eV at worst."], "search": "The learned potential PET-MAD relaxed 73 starts, and then 32 changes to the lowest. Another learned potential relaxed the lowest again. DFT relaxed 4 of the proposed structures.", "reaction": "NO(g) → NO*", "its_energy_eV": {"covered": {"rev-vdW-DF2": -2.11, "r²SCAN+rVV10": -2.13, "optB88-vdW": -2.04, "RPBE": -1.34, "range": "0.79 eV, 41% of their mean size (0.09 eV without RPBE)", "signs": "agree"}, "clean": {"rev-vdW-DF2": -2.24, "r²SCAN+rVV10": -2.26, "optB88-vdW": -2.15, "RPBE": -1.55}}, "rise_from_the_clean_face_eV": {"rev-vdW-DF2": 0.12, "r²SCAN+rVV10": 0.13, "optB88-vdW": 0.11, "RPBE": 0.21, "range": "0.10 eV, 70% of their mean size (0.02 eV without RPBE)", "signs": "agree"}, "in_rev-vdW-DF2": {"bonded": "N to 3 Ir", "bonded_on_the_clean_face": "N to 3 Ir", "bonds_to_the_slab_Å": {"N1–Ir(s)": [2.07, 2.08, 2.09]}, "own_bonds_Å": {"N1–O2": 1.21}, "bader_charge_e": -0.47, "bader_charges_e": {"N1": -0.13, "O2": -0.34}, "work_function_eV": {"the_layer_alone": 6.14, "with_it": 6.15}, "wavenumbers_cm-1": "159 196 335 381 391 1474", "to_the_nearest_spectators_Å": ["O2–F(l) 2.79", "O2–F(l) 2.85", "O2–F(l) 3.97"], "structure_Å": "N1 0.00 0.00 1.27; O2 -0.02 -0.03 2.48; Ir(s) 1.40 -0.79 -0.04; Ir(s) 0.01 1.62 -0.05; Ir(s) -1.39 -0.79 -0.04; F(l) 1.85 1.81 3.43; F(l) -2.80 0.35 3.02; F(l) -1.81 3.39 3.42"}, "notes": ["Some of the clean face's values are from a cell of another width."], "run_times": ["a search for a fragment's layers with the learned potential PET-MAD (234 atoms): 5,997 s on 16 vCPUs (AMD EPYC).", "anneals by molecular dynamics, and relaxations with a learned potential, and not DFT (192 atoms): 169 s on one shared H100.", "relaxations with a learned potential, and not DFT, 2 runs (192 to 194 atoms): 3 to 5 s each on one shared H100.", "rev-vdW-DF2 relaxation of a slab in our DFT code, 8 runs (192 to 194 atoms): 334 to 779 s each on 16 vCPUs (AMD EPYC, Intel Xeon).", "a run of our DFT code that needed more memory, 3 runs (192 to 194 atoms): 273 to 481 s each on 16 vCPUs (AMD EPYC).", "a run of our DFT code that needed more memory (192 atoms): 1,212 s on 32 vCPUs (AMD EPYC).", "rev-vdW-DF2 single point on a slab in our DFT code, with a search for lower electronic states (192 atoms): 1,584 s on 60 vCPUs (Intel Xeon).", "a search for a fragment's poses with the learned potential PET-MAD (152 atoms): 280 s on 16 vCPUs (AMD EPYC).", "a search for a fragment's poses among spectators with the learned potential PET-MAD (194 atoms): 948 s on 16 vCPUs (Intel Xeon).", "rev-vdW-DF2 single point on a slab in our DFT code, with a search for lower electronic states, 2 runs (192 to 194 atoms): 916 to 1,171 s each on 32 vCPUs (AMD EPYC).", "r²SCAN+rVV10 single point on a slab in our DFT code, with a search for lower electronic states, 2 runs (192 to 194 atoms): 1,039 to 1,997 s each on 16 vCPUs (AMD EPYC, Intel Xeon).", "optB88-vdW single point on a slab in our DFT code, with a search for lower electronic states, 2 runs (192 to 194 atoms): 315 to 357 s each on 16 vCPUs (AMD EPYC).", "RPBE single point on a slab in our DFT code, with a search for lower electronic states, 2 runs (192 to 194 atoms): 304 to 751 s each on 16 vCPUs (AMD EPYC, Intel Xeon).", "rev-vdW-DF2 single point on a slab in our DFT code, with a search for lower electronic states (192 atoms): 203 s on 16 vCPUs (AMD EPYC).", "rev-vdW-DF2 force constants of an adsorbate by finite differences in our DFT code (194 atoms): 1,066 s on 16 vCPUs (Intel Xeon)."]}